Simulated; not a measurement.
{"formula": "PdSn6Bi2", "space_group": "P-62m", "property": "plasma frequency and Fermi velocity", "method": {"name": "r²SCAN+rVV10", "program": "The DFT code and BoltzTraP2 26.3.1", "known_error": "In our tests on 28 metals, its plasma frequencies missed the measured ones by 13% in the median and were mostly too high, most of all in the magnets Fe and FeSn, at 1.7 and 2.6 times the measured."}, "notes": ["BoltzTraP2 interpolated the bands from 228 irreducible k-points. The sums over the Fermi surface are at 300 K, without spin–orbit coupling. The plasma frequency is Drude's, unscreened. All electrons are taken to have one mean free path λ, which isn't calculated. Correlations that make electrons heavier are left out."], "structure": {"cell": {"a": 8.157, "c": 4.229}, "sites": [["Pd", "1a", 0, 0, 0], ["Sn", "3f", 0.3543, 0, 0], ["Sn", "3g", 0.767, 0, 0.5], ["Bi", "2d", "1/3", "2/3", 0.5]], "relaxed_in": "r²SCAN+rVV10", "starting_structure": "a calculated one from the Alexandria database"}, "values": {"plasma_frequency_eV": 4.68, "rms_fermi_velocity_1e5_m_per_s": 7.46, "resistivity_times_mean_free_path_1e-16_ohm_m2": 18.0, "lowest_plasma_frequency_eV": 4.59, "highest_plasma_frequency_eV": 4.87, "resistivity_times_mean_free_path_along_best_axis_1e-16_ohm_m2": 15.9, "resistivity_times_mean_free_path_along_worst_axis_1e-16_ohm_m2": 19.2}, "ground_state": {"method": "r²SCAN+rVV10", "program": "dft", "energy_above_hull_meV_per_atom": 121, "magnetic_order": "none"}, "notes_on_the_results": {"notes": ["The plasma frequency is 4.59 eV in the ab plane and 4.87 along c, with a root mean square of 4.68. On their own k-mesh, these sums have 0.41 states per eV and atom at the Fermi level.", "The resistivity times λ is 19.2 × 10⁻¹⁶ Ω m² in the ab plane and 15.9 along c, with a harmonic mean of 18.0."]}, "run_times": {"this_property": ["r²SCAN+rVV10 single point with band energies (9 atoms, 225 k-points, bands at 42 k-points): 20 s on 4 vCPUs (AMD EPYC).", "r²SCAN+rVV10 single point with band energies, 4 runs (9 atoms, 225 k-points): from 14 s (bands at 90 k-points) to 26 s (bands at 320 k-points) on 16 vCPUs (AMD EPYC), summing to 78 s.", "BoltzTraP2, band interpolation and Boltzmann transport, 3 runs (9 atoms, 8 bands): from 6 s (42 irreducible k-points) to 10 s (90 irreducible k-points) on 4 vCPUs (AMD EPYC), summing to 24 s.", "Together these used 24 vCPU-minutes."]}}